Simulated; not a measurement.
{"formula": "Fe2PtAu", "space_group": "Pmmm", "property": "magnetic ground state among collinear orders", "method": {"name": "r²SCAN", "program": "dft", "known_error": "On metals of V to Ni other than oxides and halides in our tests, it told rightly whether a magnet has a net moment or is an antiferromagnet in 82 of 96, made strong magnets' net moments 14% too large on average, and gave moments to 13 of 22 that have no magnetic order. Its competing phases and elements may have used any of our builds. Put on one zero, their energies agreed within 0.13 meV per atom in nine of ten, but about one magnetic run in fifty ended in another state."}, "notes": ["The moments are spins alone, and a site's is that within a sphere whose radius is about 0.4 of its atom's shortest bond.", "The values with spin–orbit coupling rest on a further run, with no atom moved and the spins started along c. All the others leave it out.", "Moments that are too large can reverse the polarisation's sign, as they do in iron.", "r²SCAN puts the magnetic metals Cr, Fe and Co too low in energy beside many of their compounds, so one that has been made can seem unstable, most of all where that element is among its competing phases.", "In our tests r²SCAN made most magnetic metals' net moments too large, a few by over half. A weak moment can be several times too large, and even a large one may not be real."], "caution": "Some of these results are doubtful; see the notes after them.", "structure": {"cell": {"a": 2.75, "b": 3.856, "c": 5.456}, "sites": [["Fe", "2q", 0, 0, 0.2319], ["Pt", "1f", 0.5, 0.5, 0], ["Au", "1h", 0.5, 0.5, 0.5]], "relaxed_in": "r²SCAN", "starting_structure": "a calculated one from the Alexandria database"}, "values": {"magnetic_order": "ferromagnetic", "kind_of_order_is_decided_in_this_method": true, "net_moment_μB_per_formula_unit": 6.7, "magnetisation_T": 1.35, "site_moments_μB": {"Fe": 3.21, "Pt": 0.4, "Au": 0.09}, "spin_polarisation_at_fermi_level_percent": -55, "with_spin_orbit": {"sizes_of_spin_moments_μB": {"Fe": 3.21, "Pt": 0.39}, "net_spin_moment_μB_per_formula_unit": 6.68}, "without_it_on_the_same_k_points": {"sizes_of_spin_moments_μB": {"Fe": 3.21, "Pt": 0.4}, "net_spin_moment_μB_per_formula_unit": 6.69}, "list_of_orders": [{"order": "parallel spins", "energy_meV_per_magnetic_atom": 0}, {"order": "spins opposed in none of the Fe–Fe pairs at 2.53 Å, none at 2.75 Å, all at 2.93 Å and none at 3.86 Å", "energy_meV_per_magnetic_atom": 50}, {"order": "spins opposed in none of the Fe–Fe pairs at 2.53 Å, none at 2.75 Å, none at 2.93 Å and all at 3.86 Å", "energy_meV_per_magnetic_atom": 58}, {"order": "spins opposed in all of the Fe–Fe pairs at 2.53 Å, none at 2.75 Å, none at 2.93 Å and none at 3.86 Å", "energy_meV_per_magnetic_atom": 105}]}, "ground_state": {"method": "r²SCAN", "program": "dft", "energy_above_hull_meV_per_atom": 64}, "notes_on_the_results": {"notes": ["By their coarse meshes of k-points, the list's energies can be several meV off.", "The polarisation is averaged over about 0.1 eV, and is negative since it favours the minority spin.", "This is the lowest state found from 18 collinear starts. The list's distances and energies, per Fe, are from rougher runs with fewer k-points, on the structure relaxed from parallel spins. With the two compared states relaxed and with the full k-points, the best other state of short period (spins opposed in none of the pairs at 2.53 Å, none at 2.75 Å, none at 2.93 Å and all at 3.86 Å) lies 50 meV per Fe higher. An order that turns over less often, as with two layers up and two down, or unevenly, as with one spin in four, lies closer to parallel spins, at +43 meV per Fe with the full k-points, but isn't counted as the best other state. The list leaves out further states, from +133 up."]}}